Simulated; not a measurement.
{"formula": "MgHgSn2As4", "space_group": "I-4", "property": "point defect", "of": {"defect": "Hg vacancy"}, "method": {"name": "r²SCAN+rVV10 supercell at one k-point, searched from several starting structures in PBEsol, corrected for its size, and set against HSE06's band edges", "program": "VASP 6.6.1, with our DFT code for the band edges and the permittivity, and pydefect 0.10.1 for the correction"}, "notes": ["The remaining notes are on the crystal's structure and ground state.", "The ground state's two gaps alone don't show whether spin–orbit coupling has inverted the bands."], "caution": "Some of these results are doubtful; see the notes after them.", "structure": {"cell": {"a": 6.095, "c": 11.921}, "sites": [["Mg", "2a", 0, 0, 0], ["Hg", "2c", 0, 0.5, 0.25], ["Sn", "2b", 0, 0, 0.5], ["Sn", "2d", 0, 0.5, 0.75], ["As", "8g", 0.2467, 0.2518, 0.8766]], "relaxed_in": "r²SCAN+rVV10", "starting_structure": "a calculated one from the Open Quantum Materials Database"}, "values": {"host_band_gap_eV": 0.46, "stable_charges": [0, -2], "further_charges_may_be_stable": true, "transition_levels": [{"charges": "0/-2", "above_valence_band_eV": 0.16, "below_conduction_band_eV": 0.3}], "formation_energy_with_fermi_level_at_valence_band_top_eV": {"0": 2.04, "-2": 2.36}, "formation_energy_with_fermi_level_in_mid_gap_eV": 1.9, "growth_for_these_energies": {"favours_the_defect": "most", "chemical_potentials_from_elements_at_0_K_eV": {"Hg": 0.0}, "in_equilibrium_with": ["the phases into which the crystal would decompose, in its place", "elemental Hg"]}}, "ground_state": {"method": "r²SCAN+rVV10", "program": "our DFT code", "energy_above_hull_meV_per_atom": 13, "magnetic_order": "none"}, "notes_on_the_results": {"notes": ["Charges from +2 to −2 were calculated, in a supercell of 48 atoms whose images lie 11.3 Å apart. There, at one mean-value k-point, away from Γ, VASP relaxed 17 defect structures with PBEsol, and then, with r²SCAN+rVV10, the best at each charge that the defect held. A relaxation stops, often at its first step in the second functional, once it is predicted to gain under 4 meV more in the first or 8 meV in the second, and that gain is counted. One that runs out of steps may have up to 50 meV left. The size correction (after Kumagai and Oba) uses a static permittivity of 15.8 to 17.1 by axis, from our DFT code's perturbation theory with r²SCAN. That functional gives this crystal a direct gap of only 0.19 eV, so the permittivity is a rough one, from a coarse k-mesh that avoids the points of high symmetry.", "Aligned by the mean electrostatic potential, HSE06's valence-band top lies 0.15 eV below r²SCAN+rVV10's, and its conduction-band bottom 0.15 eV above r²SCAN+rVV10's, whose gap is 0.16 eV with the supercell's settings. These values leave out spin–orbit coupling, which narrows the ground state's gap by 0.09 eV. Unless it is said below, a deep level stays put while those edges move, so its depth changes by that edge's shift.", "The level (0/−2) takes more than one electron at once (negative U), and there the charge −1 lies 0.10 eV higher by a hydrogen-like estimate.", "At a charge of −2, its 4 nearest As (at first 2.65 Å away) move about 0.4 Å inwards. At a charge of 0, one As atom nearby moves 2.6 Å, into the empty site, and then has 3 As at 2.51 to 2.56 Å.", "These energies put the crystal 13 meV per atom above its competing phases of other formulas, which is within the functional's error, so it is taken as level with them, which narrows the chemical potentials' range or fixes them.", "At a charge of 0 or above, the vacancy's holes can bond the anions around it in many ways. So further starting structures brought those anions together, or moved one towards the empty site. The most promising new structures, if any, were also relaxed in r²SCAN+rVV10, and count where it finds them clearly lower. A still lower one isn't ruled out. That near the conduction-band bottom, and at so high a charge, (0/−2) may not lie in the gap at all, given the error of the correction for the cell's size.", "These further numbers aren't settled. A state at a charge of +1 isn't counted, since a carrier is too loosely held for this method to be trusted on its energy. If it is counted, then by r²SCAN+rVV10's own states, at +2, +1, 0 and −2, (+1/0) lies 0.05 eV above the valence-band top. A carrier in a wide orbital is counted from its band edge there, and moves with it from r²SCAN to HSE06. The energy of so spread a hole depends on the cell. At its one k-point, the perfect crystal's highest filled level lies 0.17 eV below the valence-band top.", "With the Fermi level at the valence-band top, Mg on Hg's site and a distant vacancy of Mg together cost 0.6 eV less, so there this vacancy may turn into such a pair.", "At a charge of 0 it has in effect become As on Hg's site beside a vacancy of As. No barrier to that change was calculated, so a plain vacancy may persist, with other levels. Only the nearest neighbours are listed, so longer bonds may be left out.", "The remaining notes are on the crystal's structure and ground state.", "In r²SCAN+rVV10, a gap as narrow as this crystal's is often half the real one, or less."], "on_the_method": {"known_error": "This sort of defect wasn't checked systematically, but donors' levels deeper than 0.1 eV were 0.4 eV from measured ones on average, and anion vacancies' 0.6 eV; formation energies were 0.5 eV off for Schottky and Frenkel pairs, nearly all in halides, and a like calculation of neutral oxygen vacancies was 0.8 eV off."}}, "run_times": {"this_property": ["Our DFT code, r²SCAN single point, 2 runs (8 atoms): 10 s (4×4×4 k-mesh) and 21 s (200 k-points) on 4 vCPUs (Intel Xeon Platinum 8259CL).", "Our DFT code, r²SCAN single point with band energies, 3 runs (8 atoms, 5×5×5 k-mesh): from 15 s (bands at 3 k-points) to 30 s (bands at 97 k-points) on 4 vCPUs (Intel Xeon), summing to 62 s.", "Our DFT code, HSE06 single point (8 atoms, 75 k-points): 71 s on 16 vCPUs (AMD EPYC).", "Our DFT code, HSE06 single point with band energies (8 atoms, 75 k-points, bands at 3 k-points): 2.0 min on 16 vCPUs (AMD EPYC).", "Our DFT code, r²SCAN single point with band energies (8 atoms, 75 k-points, bands at 4 k-points): 12 s on 4 vCPUs (AMD EPYC).", "Our DFT code, r²SCAN DFPT permittivity and Born charges with their ground state (8 atoms, 4×4×4 k-mesh): 3.4 min on 16 vCPUs (AMD EPYC).", "Our DFT code, r²SCAN DFPT Γ-point phonons with their ground state (8 atoms, 4×4×4 k-mesh): 11 min on 16 vCPUs (AMD EPYC).", "pydefect, finite-size charge corrections, 13 runs: 2 to 3 s each on 4 vCPUs, summing to 30 s.", "Its runs, timed or not, include those on the perfect crystal, and any on an element, but not those behind its hull of competing phases."]}}